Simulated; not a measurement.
{"formula": "Na3Sc2PuS6", "space_group": "C2/m", "property": "orbital make-up of the electronic states", "method": {"name": "r²SCAN, with Löwdin's projections of the states", "program": "our DFT code", "known_error": "In our tests on 61 crystals, our DFT code and VASP agreed within 0.05 eV on a centre and 1 point on a share nine times in ten, but another choice of orbitals often changes a share by 10 to 60% of itself, and typically moves a centre by 0.1 eV, or by 0.3 for an early metal's d and 0.7 for a metal's p."}, "notes": ["Our DFT code projects the states on free atoms' orbitals, made orthogonal by Löwdin's method, and our own script averages over energy, so counts and shares are approximate.", "A shell's centre is the mean energy of the middle 80% of its filled states, over all its element's atoms, and its marks are the means around their 10% and 90% points. Its count includes its share of the bonds, so a formally empty shell has one too.", "In reality the 5f states of Pu are much changed by spin–orbit coupling and by correlation, which are left out, so their figures are only a rough guide.", "The shares of the highest filled and the lowest empty state are means over any states that are degenerate with them. Those within 0.3 eV can differ, since a flatter band nearby can outweigh that state.", "The rest of the states lies in shells that aren't named, such as most elements' outer s, or in no orbital, as between the atoms. Most metals' empty p shells aren't projected on, so their neighbours' counts and shares take in part of that weight.", "The d shells of Sc and Pu are wide enough to take in part of the neighbours' states, so their weight in the filled states can be too high.", "The remaining notes are on the crystal's structure and ground state.", "A partly filled 5f shell has several states in r²SCAN, and a calculation can end in one that is up to 0.1 eV per atom above the lowest, with another gap and another ranking of the magnetic orders.", "r²SCAN puts the filled 5f levels of plutonium too high and the empty ones too low, so the real gap may be much wider than r²SCAN's.", "With spin–orbit coupling a gap in r²SCAN is usually too narrow, so it needn't be nearer the real one than the gap without.", "r²SCAN can choose the wrong magnetic order, or give one to a crystal that really has none."], "caution": "The crystal's structure or ground state is in some doubt; see the notes after the results.", "structure": {"cell": {"a": 6.723, "b": 11.604, "c": 6.948, "beta": 108.87}, "sites": [["Na", "2a", 0, 0, 0], ["Na", "4g", 0, 0.335, 0], ["Sc", "4h", 0, 0.1669, 0.5], ["Pu", "2d", 0, 0.5, 0.5], ["S", "4i", 0.2231, 0, 0.7222], ["S", "8j", 0.2495, 0.3248, 0.7207]], "relaxed_in": "r²SCAN", "starting_structure": "a calculated one from the Alexandria database"}, "values": {"filled_shells": {"Sc 3d": {"electrons_per_atom": 1.6, "centre_eV": null, "lower_mark_eV": null, "upper_mark_eV": -2.1}, "Pu 6d": {"electrons_per_atom": 2.1, "centre_eV": null, "lower_mark_eV": null, "upper_mark_eV": -2.6}, "Pu 5f": {"electrons_per_atom": 5.3, "centre_eV": -0.58, "lower_mark_eV": -2.3, "upper_mark_eV": 0.0}, "S 3p": {"electrons_per_atom": 4.9, "centre_eV": -3.0, "lower_mark_eV": -4.3, "upper_mark_eV": -1.9}}, "shares_within_0.3_eV_of_the_valence_band_top_percent": {"Pu 5f": 92, "S 3p": 5, "Sc 3d": 2, "the rest": 1}, "shares_within_0.3_eV_of_the_conduction_band_bottom_percent": {"Pu 5f": 75, "Sc 3d": 13, "S 3p": 7, "Pu 6d": 2, "the rest": 3}, "shares_of_the_highest_filled_state_percent": {"Pu 5f": 98, "S 3p": 1}, "shares_of_the_lowest_empty_state_percent": {"Pu 5f": 78, "Sc 3d": 15, "S 3p": 3, "Pu 6d": 1, "the rest": 3}}, "ground_state": {"method": "r²SCAN", "program": "our DFT code", "energy_above_hull_meV_per_atom": 13, "magnetic_order": "antiferromagnetic", "kind_of_order_is_decided_in_this_method": false}, "notes_on_the_results": {"notes": ["Part of Sc 3d lies far down, among the s bands, which pull its lower mark down to −9.3 eV, and can pull its centre too, which comes out at −3.45 eV, so neither is given as a value.", "Part of Pu 6d lies far down, among the s bands, which pull its lower mark down to −12.8 eV, and can pull its centre too, which comes out at −5.54 eV, so neither is given as a value.", "Energies are from the valence-band top, and states are counted down to −12 eV, or −17 for Sc 3d, Pu 6d and S 3p. A shell may have gaps between its marks, so its centre is a mean and needn't be a level. Weight in a distant band can pull a mark far out, and the centre too.", "The remaining notes are on the crystal's structure and ground state.", "The ground state's moments on plutonium are the spins alone, without the orbital moments that spin–orbit coupling brings. The real moments on plutonium, and their order, may be quite different, or they may vanish.", "The magnetic order is undecided, since the lowest states are too close to rank with confidence."]}, "run_times": {"this_property": ["Our DFT code, r²SCAN single point with density of states (24 atoms, 60 k-points, 432-point k-mesh for the density of states, spin-polarised): 16 min on 16 vCPUs (Intel Xeon)."]}}